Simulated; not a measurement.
{"material": "ZrO2 with Mg on 3.12% of the cation sites and compensating vacancies on 1.56% of the O sites, as a (001) film at +2% biaxial strain", "series": ["Fluorite oxides with 1 Mg on cation sites and 1 anion vacancy, in a cell of 32 formula units, as a (001) film at +2% strain: the host changes", "ZrO2 with 1 X on cation sites and 1 anion vacancy, in a cell of 32 formula units, as a (001) film at +2% strain: the element X changes", "ZrO2 with 1 Mg on cation sites and 1 anion vacancy, in a cell of 32 formula units, as a (001) film: the strain changes", "ZrO2 with n Mg on cation sites and n anion vacancies, in a cell of 32 formula units, as a (001) film at +2% strain: the number n changes"], "method": "Plane-wave PAW DFT in our DFT code, with static nuclei, in a neutral periodic cell of 32 formula units, Zr31MgO63. Structures were searched with the learned potential PET-MAD, which also proposed the steps, and relaxed on r²SCAN+rVV10's forces at the k-point (¼, ¼, ¼). Values in r²SCAN, PBEsol and LDA are each relaxed again in that functional, on its own lattice, and HSE06's are single points on the r²SCAN+rVV10 structures. Energies, gaps and charges are taken on four k-points that include Γ, after a search for lower electronic states, which also tries spin in the main method, and in the others if the gap is narrow. A gap is between the last filled and the first empty level there, a defect's included. The smooth cutoff is centred at 570 eV, or 510 eV in HSE06. The film is a bulk cell with no surfaces, whose plane is held at this strain from the same composition's stress-free polar phase (positive is tensile). It can stretch and shear out of that plane. The polar phase's long axis is a, its polar and spacer layers alternate along b, and its polar axis is c. Space groups are those of the pure oxides. The starting state was tested for a plateau by relaxing its atoms further, towards 0.001 eV/Å, and then its cell if they moved, and any fall of over 0.5 meV per formula unit was kept. The reversed states and any minimum on a route weren't tested so. The cations are in one fixed quasi-random arrangement. Coordinations are Hoppe's effective ones, with their weighted bond lengths. The dopants' and vacancies' sites aren't searched again in the reversed state, so it can differ in energy. Uniform reversal is a climbing elastic band on which the rows of anions along c are held in step, as is the ions' net shift along a and b. The atoms are otherwise free. A barrier is its top over the starting state. That top wasn't tested for a second unstable direction, so a lower way may lie beside it. The polarisation is half the charge that a reversal moves along c, by Berry phases. Those phases, and the images' and the reversed state's energies, are at (¼, ¼, ¼). The steepest slope is the field along c at which the band's own path would run downhill throughout. Nothing is relaxed in a field, so it only estimates the intrinsic coercive field. Real films switch by nuclei and moving walls, at lower fields. The free path holds no atoms, and its barrier depends on the cell's size. It was searched with PET-MAD, on which its way between the saddles rests. The other methods have only the saddle that is highest in the main one.", "known_errors": ["The checks against measurements give mean differences, for r²SCAN+rVV10 unless another method is named. Our marks were set beforehand. A value's is in brackets, and changes between compositions or stresses have to be within 50% of their size, with 80% going the right way.", "The polarisation by the tetragonal route, against spontaneous ones inferred from Y-doped HfO2 films: 12% off on 3 values (mark 20%). This met our marks.", "That polarisation, against √3 times the remanent one of (111) HfO2 films with Ce, Y or Zr: 2.1 times as large on 5 values (mark 20%); the changes are 46% off; 2 of 2 go the right way. This missed our marks. A remanent value counts only the part of a film that is polar and switches.", "The steepest slope of a uniform reversal's energy against its polarisation, on the route where it's least, against the coercive fields along c of (111) HfO2 films with Ce, Y or Zr: 7.7 times as large on 5 values (mark 50%). This missed our marks. Films switch by nuclei and moving walls.", "Barriers have no measured values. Other dopants weren't checked, nor the effects of vacancies or strain.", "VASP's r²SCAN+rVV10 differs by 4% on 22 barriers (of 74 meV per formula unit on average).", "In undoped crystals, on 24 barriers (of 106 meV per formula unit on average), the differences from the RPA are 5% for r²SCAN+rVV10, 7% for r²SCAN, 5% for PBEsol, 9% for LDA and 12% for HSE06.", "The free path is searched twice, the second time harder, and the lower sound one is kept. ", "Our DFT code warns that the Berry phases' mesh is coarse, but 2×2×4 k-points changed 15 polarisations by 0.3% at most.", "Another quasi-random arrangement of the dopants changed 48 uniform barriers by 11% on average, and 37 meV per formula unit at most."], "doubts": ["Some of these results are doubtful; see the notes after them."], "starting_state": {"r²SCAN+rVV10": {"a_b_c_A": [5.367, 5.16, 5.037], "angles_deg": [90.0, 89.9, 90.0], "volume_per_cation_site_A3": 34.87, "by_element": {"Mg": {"coordination": 5.1, "bond_A": 2.088, "bader_charge_e": 1.77}, "Zr": {"coordination": 6.5, "bond_A": 2.152, "bader_charge_e": 2.69}, "O": {"coordination": 3.3, "bond_A": 2.151, "bader_charge_e": -1.35}}, "mean_anion_shifts_from_fluorite_A": {"tetragonal_along_a": 0.374, "polar_along_c": 0.247, "antipolar_along_c": 0.253}, "mean_stress_in_the_plane_GPa": 7.6}, "gap_eV": {"r²SCAN+rVV10": 3.97, "HSE06": 5.12}}, "uniform_reversal": {"by the tetragonal structure": {"motion": "The threefold oxygens go back through their fluorite sites, and the same layers end polar.", "barrier_meV_per_formula_unit": {"r²SCAN+rVV10": 31.0, "LDA": 33.0, "HSE06": 34.5}, "polarisation_uC_per_cm2": {"r²SCAN+rVV10": 41.7, "r²SCAN": 38.8, "PBEsol": 42.7, "LDA": 46.2}, "reversed_state's_energy_meV_per_formula_unit": {"r²SCAN+rVV10": 7.4, "r²SCAN": 7.9, "PBEsol": 6.6, "LDA": 6.7}, "no_field": "In r²SCAN+rVV10, r²SCAN, PBEsol and LDA the band takes another way, or is too irregular for one.", "r²SCAN+rVV10": {"tetragonal_minimum": "none, so the band may pass by other structures", "note": "A structure on the way lies below both polar states, so they're only metastable against it.", "anions'_mean_travel_against_the_cations_A": 0.489, "effective_charge_of_an_anion_over_that_travel_e": -1.89, "images": {"charge_switched_uC_per_cm2": [0.0, 4.3, 9.7, 16.1, 24.0, 32.7, 38.3, 43.7, 43.3, 42.6, 42.0, 43.6, 44.9, 46.4, 40.4, 65.5, 69.4, 74.5, 80.0, 83.4], "energy_meV_per_formula_unit": [0.0, 3.1, 10.5, 17.3, 16.5, -0.8, -29.1, -18.0, 6.6, 21.9, 28.3, 30.6, 30.3, 30.9, 22.1, 24.2, 23.2, 17.1, 9.6, 7.4], "largest_force_left_eV_per_A": 0.07}}, "top": {"r²SCAN+rVV10": {"a_b_c_A": [5.367, 5.16, 5.036], "angles_deg": [90.2, 90.4, 90.0], "volume_per_cation_site_A3": 34.86, "by_element": {"Mg": {"coordination": 4.4, "bond_A": 2.067, "bader_charge_e": 1.77}, "Zr": {"coordination": 5.9, "bond_A": 2.137, "bader_charge_e": 2.69}, "O": {"coordination": 3.0, "bond_A": 2.135, "bader_charge_e": -1.35}}, "mean_anion_shifts_from_fluorite_A": {"tetragonal_along_a": 0.325, "polar_along_c": -0.025, "antipolar_along_c": -0.032}, "mean_stress_in_the_plane_GPa": 7.7}, "gap_eV": {"r²SCAN+rVV10": 4.36, "HSE06": 5.49}}}, "with the layers changing roles": {"motion": "The spacer layers turn polar as the polar ones turn into spacers. Halfway is the Pbcn structure, or the tetragonal one where the antipolar shift vanishes.", "barrier_meV_per_formula_unit": {"r²SCAN+rVV10": 18.0, "r²SCAN": 13.3, "PBEsol": 16.7, "LDA": 24.5}, "HSE06_along_the_band": {"about": "The r²SCAN+rVV10 top is image 14, where the start is 0. HSE06 was run on each inner image whose r²SCAN+rVV10 energy over the start is positive and exceeds 80% of HSE06's at that top, and its highest counts as its top. Its own path wasn't relaxed.", "energy_by_image_meV_per_formula_unit": {"2": 3.1, "3": 3.8, "4": 3.0, "12": -9.4, "13": 0.3, "14": 9.0, "15": 10.0, "16": 10.5, "the band's end": 11.7}}, "polarisation_uC_per_cm2": {"r²SCAN+rVV10": 41.8, "r²SCAN": 38.4, "PBEsol": 42.6, "LDA": 46.3}, "steepest_slope_as_a_field_there_and_back_MV_per_cm": {"r²SCAN+rVV10": [30.4, 21.7], "r²SCAN": [30.6, 23.9], "PBEsol": [32.3, 23.3], "LDA": [31.9, 22.2]}, "reversed_state's_energy_meV_per_formula_unit": {"r²SCAN+rVV10": 12.4, "r²SCAN": 11.8, "PBEsol": 12.8, "LDA": 14.7}, "antipolar_shift_near_halfway_A": {"r²SCAN+rVV10": 0.24, "r²SCAN": 0.25, "PBEsol": 0.24, "LDA": 0.24}, "r²SCAN+rVV10": {"note": "A structure on the way lies below both polar states, so they're only metastable against it.", "anions'_mean_travel_against_the_cations_A": 0.489, "effective_charge_of_an_anion_over_that_travel_e": -1.89, "images": {"charge_switched_uC_per_cm2": [0.0, 4.6, 8.6, 12.5, 13.4, 20.8, 28.7, 35.8, 41.1, 46.2, 50.3, 54.7, 60.0, 65.4, 74.7, 75.8, 79.3, 83.6], "energy_meV_per_formula_unit": [0.0, 3.5, 9.9, 14.1, 14.2, 6.9, 2.7, -16.7, -41.5, -48.6, -21.5, -3.3, 9.8, 15.9, 18.0, 17.9, 14.9, 12.4], "largest_force_left_eV_per_A": 0.06}}, "top": {"r²SCAN+rVV10": {"a_b_c_A": [5.367, 5.16, 5.061], "angles_deg": [90.3, 87.5, 90.0], "volume_per_cation_site_A3": 35.0, "by_element": {"Mg": {"coordination": 5.2, "bond_A": 2.117, "bader_charge_e": 1.77}, "Zr": {"coordination": 6.3, "bond_A": 2.137, "bader_charge_e": 2.69}, "O": {"coordination": 3.2, "bond_A": 2.139, "bader_charge_e": -1.35}}, "mean_anion_shifts_from_fluorite_A": {"tetragonal_along_a": 0.386, "polar_along_c": -0.19, "antipolar_along_c": 0.249}, "mean_stress_in_the_plane_GPa": 5.2}, "gap_eV": {"r²SCAN+rVV10": 4.04, "HSE06": 5.17}}}, "across the cation planes": {"motion": "The threefold oxygens go on through a plane of cations, by the Pbcm structure. That moves charge the opposite way to the other two routes.", "barrier_meV_per_formula_unit": {"r²SCAN+rVV10": 134.4, "r²SCAN": 151.9, "PBEsol": 136.4, "LDA": 124.6, "HSE06": 172.9}, "polarisation_uC_per_cm2": {"r²SCAN+rVV10": 69.0, "r²SCAN": 71.3, "PBEsol": 68.6, "LDA": 66.8}, "steepest_slope_as_a_field_there_and_back_MV_per_cm": {"r²SCAN+rVV10": [13.5, 13.5], "r²SCAN": [14.6, 14.6], "PBEsol": [13.9, 13.9], "LDA": [13.5, 13.5]}, "reversed_state's_energy_meV_per_formula_unit": {"r²SCAN+rVV10": 0.0, "r²SCAN": 0.0, "PBEsol": 0.0, "LDA": 0.0}, "r²SCAN+rVV10": {"anions'_mean_travel_against_the_cations_A": 0.746, "effective_charge_of_an_anion_over_that_travel_e": -2.05, "images": {"charge_switched_uC_per_cm2": [0.0, 8.3, 18.8, 32.9, 50.0, 69.0, 88.0, 105.2, 119.3, 129.8, 138.0], "energy_meV_per_formula_unit": [0.0, 7.6, 32.1, 72.8, 115.3, 134.2, 115.3, 72.7, 32.1, 7.6, 0.0], "largest_force_left_eV_per_A": 0.04}}, "top": {"r²SCAN+rVV10": {"a_b_c_A": [5.367, 5.16, 4.884], "volume_per_cation_site_A3": 33.81, "by_element": {"Mg": {"coordination": 5.0, "bond_A": 2.058, "bader_charge_e": 1.76}, "Zr": {"coordination": 6.3, "bond_A": 2.155, "bader_charge_e": 2.68}, "O": {"coordination": 3.2, "bond_A": 2.142, "bader_charge_e": -1.34}}, "mean_anion_shifts_from_fluorite_A": {"tetragonal_along_a": 0.355, "polar_along_c": 0.601, "antipolar_along_c": 0.601}, "mean_stress_in_the_plane_GPa": 9.2}, "gap_eV": {"r²SCAN+rVV10": 3.51, "HSE06": 4.66}}}}, "easiest_uniform_route": {"r²SCAN+rVV10": "with the layers changing roles", "LDA": "with the layers changing roles"}, "lowest_free_path_found": {"search": "PET-MAD relaxed 14 paths, towards 3 reversed states. The one that was kept, by its r²SCAN+rVV10 top, began as the route with the layers changing roles, taken as a moving front. It has 2 high summits in PET-MAD, of which r²SCAN+rVV10 refined 1.", "barrier_meV_per_formula_unit": {"r²SCAN+rVV10": 17.5, "r²SCAN": 13.1, "PBEsol": 16.3, "LDA": 23.5}, "note": "Its rows of oxygen are in step at its top, as at a saddle of uniform reversal, though a single atom can lead the motion there.", "PET-MAD": {"deepest_well_on_the_way_under_both_polar_states_meV_per_formula_unit": 67}, "r²SCAN+rVV10": {"barrier_eV_per_cell": 0.56, "rows_of_oxygen_at_the_top": {"under a fifth of the way": 0, "on their way": 0, "over four fifths of the way": 16}}, "top": {"r²SCAN+rVV10": {"a_b_c_A": [5.367, 5.16, 5.058], "angles_deg": [90.4, 87.6, 90.0], "volume_per_cation_site_A3": 34.98, "by_element": {"Mg": {"coordination": 5.2, "bond_A": 2.116, "bader_charge_e": 1.77}, "Zr": {"coordination": 6.3, "bond_A": 2.137, "bader_charge_e": 2.69}, "O": {"coordination": 3.2, "bond_A": 2.14, "bader_charge_e": -1.35}}, "mean_anion_shifts_from_fluorite_A": {"tetragonal_along_a": 0.384, "polar_along_c": -0.192, "antipolar_along_c": 0.243}, "mean_stress_in_the_plane_GPa": 5.3}, "gap_eV": {"r²SCAN+rVV10": 4.06, "HSE06": 5.18}}}, "changes": {"from": "ZrO2 with Mg on 3.12% of the cation sites and compensating vacancies on 1.56% of the O sites, as a (001) film at 0% biaxial strain", "the barrier to uniform reversal by the tetragonal structure, in meV per formula unit": {"r²SCAN+rVV10": -1.5, "LDA": 4.5, "HSE06": 2.3, "methods_agree_on_the_sign": "too close to tell among these, but there is no value in r²SCAN and PBEsol"}, "the barrier to uniform reversal with the layers changing roles, in meV per formula unit": "Not compared, as the two cases' bands pass by different structures halfway.", "the barrier to uniform reversal across the cation planes, in meV per formula unit": {"r²SCAN+rVV10": 7.2, "r²SCAN": 13.3, "PBEsol": 4.9, "LDA": -4.2, "HSE06": 15.4, "methods_agree_on_the_sign": "no"}, "the barrier on the lowest free path found, in meV per formula unit": {"r²SCAN+rVV10": -12.4, "r²SCAN": -17.4, "PBEsol": -11.4, "LDA": -6.6, "methods_agree_on_the_sign": "yes", "note": "The other case's record lists a doubt on this. The two paths lead to different reversed states, by different routes, which the methods can rank differently. The two paths differ in kind, as only one has its rows in step at its top."}, "the polarisation that reverses by the tetragonal structure, in μC/cm²": {"r²SCAN+rVV10": -7.7, "r²SCAN": -8.7, "PBEsol": -7.4, "LDA": -5.5, "methods_agree_on_the_sign": "yes"}, "the polarisation that reverses across the cation planes, in μC/cm²": {"r²SCAN+rVV10": 3.4, "r²SCAN": 4.4, "PBEsol": 3.2, "LDA": 1.3, "methods_agree_on_the_sign": "yes"}}, "r²SCAN+rVV10_structure_at_the_top_with_the_layers_changing_roles": {"cell_A": [[10.733, 0.0, 0.0], [0.0, 10.319, 0.0], [0.448, -0.06, 10.111]], "fractional_positions": {"Mg": "0.0343 0.0031 0.0348", "Zr": "0.0128 0.9941 0.5371; 0.9851 0.2349 0.2606; 0.9837 0.2573 0.7859; 0.0092 0.4896 0.0400; 0.0207 0.4832 0.5224; 0.9841 0.7617 0.2783; 0.0042 0.7263 0.7515; 0.2301 0.9919 0.2813; 0.2254 0.0041 0.7773; 0.2596 0.2582 0.0374; 0.2708 0.2618 0.5277; 0.2368 0.5115 0.2673; 0.2322 0.4898 0.7873; 0.2618 0.7663 0.0283; 0.2619 0.7646 0.5359; 0.5201 0.9893 0.0260; 0.5101 0.9922 0.5343; 0.4860 0.2397 0.2687; 0.4814 0.2592 0.7811; 0.5088 0.4896 0.0375; 0.5190 0.4873 0.5287; 0.4809 0.7563 0.2826; 0.4827 0.7429 0.7684; 0.7338 0.9922 0.2782; 0.7348 0.0161 0.7632; 0.7607 0.2598 0.0370; 0.7721 0.2647 0.5278; 0.7365 0.5070 0.2748; 0.7350 0.4977 0.7852; 0.7594 0.7533 0.0346; 0.7615 0.7631 0.5377", "O": "0.1678 0.1097 0.1246; 0.0664 0.0957 0.3669; 0.1769 0.0984 0.6039; 0.0610 0.0944 0.8522; 0.1088 0.3664 0.1635; 0.1718 0.3883 0.4146; 0.1122 0.3594 0.6573; 0.1357 0.3553 0.9110; 0.1708 0.6015 0.1034; 0.0662 0.6014 0.3561; 0.1597 0.6148 0.6330; 0.0680 0.5874 0.8682; 0.1136 0.8606 0.1598; 0.1379 0.8615 0.4101; 0.1123 0.8660 0.6554; 0.1432 0.8643 0.9053; 0.4232 0.1507 0.1001; 0.3171 0.1523 0.3566; 0.4257 0.1547 0.6139; 0.3141 0.1554 0.8625; 0.3590 0.3861 0.1596; 0.4190 0.3688 0.4110; 0.3612 0.3952 0.6560; 0.3863 0.3932 0.9075; 0.4151 0.6457 0.1215; 0.3159 0.6569 0.3672; 0.4214 0.6518 0.6034; 0.3178 0.6510 0.8577; 0.3599 0.8928 0.1558; 0.3877 0.8902 0.4093; 0.3588 0.8902 0.6606; 0.4107 0.8733 0.9096; 0.6667 0.1033 0.1185; 0.5653 0.0902 0.3597; 0.6740 0.1006 0.5956; 0.5652 0.0997 0.8531; 0.6080 0.3635 0.1609; 0.6663 0.3809 0.4134; 0.6133 0.3624 0.6599; 0.6370 0.3661 0.9094; 0.6693 0.5968 0.1088; 0.5657 0.5984 0.3589; 0.6708 0.6065 0.6219; 0.5740 0.6060 0.8715; 0.6061 0.8554 0.1529; 0.6393 0.8597 0.4073; 0.6097 0.8665 0.6605; 0.6834 0.8916 0.9143; 0.9182 0.1519 0.1005; 0.8160 0.1504 0.3563; 0.9185 0.1494 0.6197; 0.8130 0.1630 0.8609; 0.8580 0.3878 0.1610; 0.9172 0.3675 0.4084; 0.8622 0.3967 0.6563; 0.8856 0.3955 0.9096; 0.9169 0.6472 0.1175; 0.8144 0.6586 0.3640; 0.9238 0.6495 0.5953; 0.8301 0.6678 0.8571; 0.8558 0.8851 0.1480; 0.8882 0.8918 0.4124; 0.8669 0.8849 0.6770"}}, "notes_on_the_results": {"doubts": ["In r²SCAN the band by the tetragonal structure doubles back, so its top (28.9 meV per formula unit) isn't counted as this route's barrier.", "In PBEsol the band by the tetragonal structure doubles back, so its top (32.6 meV per formula unit) isn't counted as this route's barrier.", "In r²SCAN+rVV10 and LDA the band by the tetragonal structure turns sharply at its highest image, which thus wasn't climbing when the band ended. So that barrier is only that image's height, and may be no saddle's.", "In r²SCAN+rVV10 the band with the layers changing roles passes through a structure 49 meV per formula unit below both polar states. The barrier that is given counts from the start, and the climb out of that structure is larger.", "On the route with the layers changing roles none of HSE06's inner points lies above the end, so it's given no barrier.", "In PET-MAD the free path passes through a structure 67 meV per formula unit below both polar states. The barrier that is given counts from the start, and the climb out of that structure is larger.", "The structure found as the free path's top lies no higher than an end of its path in HSE06 (9.3 meV per formula unit), so it's no top there, and isn't given as a barrier."]}, "run_times": ["tighter r²SCAN+rVV10 relaxations of the phases in our DFT code, 5 runs (95 atoms): 39 to 98 s each on 8 vCPUs (AMD EPYC, Intel Xeon).", "one route's r²SCAN+rVV10 relaxations and elastic bands in our DFT code, with starts and steps from PET-MAD, 3 runs (95 atoms): 587 to 3,444 s each on 8 vCPUs (AMD EPYC, Intel Xeon).", "a search for paths with PET-MAD, and its r²SCAN+rVV10 saddles in our DFT code, 2 runs (95 atoms): 1,172 to 2,443 s each on 16 vCPUs (Intel Xeon).", "r²SCAN+rVV10 single points in our DFT code, with a search for lower electronic states and Bader charges (95 atoms): 2,208 s on 8 vCPUs (Intel Xeon).", "the phases, bands and saddle relaxed again in r²SCAN, in our DFT code, with steps from PET-MAD (95 atoms): 2,553 s on 8 vCPUs (Intel Xeon).", "tighter r²SCAN relaxations of the phases in our DFT code (95 atoms): 274 s on 8 vCPUs (Intel Xeon).", "r²SCAN single points in our DFT code, with a search for lower electronic states (95 atoms): 560 s on 8 vCPUs (Intel Xeon).", "the phases, bands and saddle relaxed again in PBEsol, in our DFT code, with steps from PET-MAD (95 atoms): 2,098 s on 8 vCPUs (Intel Xeon).", "tighter PBEsol relaxations of the phases in our DFT code (95 atoms): 176 s on 8 vCPUs (Intel Xeon).", "PBEsol single points in our DFT code, with a search for lower electronic states (95 atoms): 370 s on 8 vCPUs (Intel Xeon).", "the phases, bands and saddle relaxed again in LDA, in our DFT code, with steps from PET-MAD (95 atoms): 2,772 s on 8 vCPUs (Intel Xeon).", "tighter LDA relaxations of the phases in our DFT code (95 atoms): 124 s on 8 vCPUs (Intel Xeon).", "LDA single points in our DFT code, with a search for lower electronic states (95 atoms): 299 s on 8 vCPUs (Intel Xeon).", "HSE06 single points in our DFT code, with a search for lower electronic states (95 atoms): 1,631 s on 16 vCPUs (AMD EPYC).", "r²SCAN+rVV10 single points in our DFT code, with a search for lower electronic states and Berry phases (95 atoms): 2,345 s on 8 vCPUs (Intel Xeon).", "r²SCAN single points in our DFT code, with a search for lower electronic states and Berry phases (95 atoms): 2,685 s on 8 vCPUs (Intel Xeon).", "PBEsol single points in our DFT code, with a search for lower electronic states and Berry phases (95 atoms): 725 s on 8 vCPUs (Intel Xeon).", "LDA single points in our DFT code, with a search for lower electronic states and Berry phases (95 atoms): 2,952 s on 8 vCPUs (Intel Xeon).", "HSE06 single points in our DFT code, with a search for lower electronic states, 2 runs (95 atoms): 16 to 55 s each on one H100."]}